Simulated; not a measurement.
{"formula": "Sr3Au8In3", "space_group": "C2/m", "property": "relaxed structure and formation energy", "method": {"name": "r²SCAN", "program": "dft", "known_error": "On alloys and other crystals with few anions or none in our tests, it missed measured formation enthalpies by 0.05 eV per atom and volumes by 1.5% on average. Its competing phases and elements may have used any of our builds. Put on one zero, their energies agreed within 0.13 meV per atom in nine of ten, but about one magnetic run in fifty ended in another state."}, "notes": ["A learned potential took the relaxation's first steps, and DFT finished it. No distortion of lower symmetry was looked for, except any that an order of spins or orbitals brings, so the crystal may be unstable against one.", "The values with spin–orbit coupling rest on a further run, with no atom moved. All the others leave it out.", "The hull is built from a list of measured and predicted phases of these elements, in the same method. Most of those were relaxed by a learned potential and then loosely by DFT, which in a few left the potential's cell as it was.", "In our tests the cohesive energies of 22 transition metals missed by 0.4 eV per atom on average, and a compound carries its elements' errors in proportion.", "The states at the Fermi level are averaged over about 0.1 eV.", "A label such as Sr1 counts that element's sites, in the structure's order.", "The formation energy is relative to fcc Sr (ferromagnetic in r²SCAN, unlike the real metal; the moments lower that metal by about 8 meV per Sr atom), fcc Au and tetragonal In.", "Our list of phases has no other structure of this formula, so none was compared."], "structure": {"cell": {"a": 17.148, "b": 4.577, "c": 9.786, "beta": 120.28}, "sites": [["Sr", "2a", 0, 0, 0], ["Sr", "4i", 0.301, 0, 0.3546], ["Au", "4i", 0.112, 0, 0.3737], ["Au", "4i", 0.1319, 0, 0.8235], ["Au", "4i", 0.3567, 0, 0.7505], ["Au", "4i", 0.4881, 0, 0.2963], ["In", "2c", 0, 0, 0.5], ["In", "4i", 0.32, 0, 0.9888]], "relaxed_in": "r²SCAN", "before_relaxation": {"source": "a guess, made by putting other elements into another crystal's structure, and relaxing or resizing it with learned potentials", "space_group": "C2/m", "cell": {"a": 17.136, "b": 4.61, "c": 9.772, "beta": 120.66}, "sites": [["Sr", "2a", 0, 0, 0], ["Sr", "4i", 0.3025, 0, 0.3549], ["Au", "4i", 0.1141, 0, 0.3765], ["Au", "4i", 0.1308, 0, 0.8249], ["Au", "4i", 0.355, 0, 0.7501], ["Au", "4i", 0.4899, 0, 0.2963], ["In", "2c", 0, 0, 0.5], ["In", "4i", 0.3197, 0, 0.9896]]}}, "values": {"formation_energy_eV_per_atom": -0.634, "energy_above_hull_meV_per_atom": 2, "cohesive_energy_eV_per_atom": 3.49, "band_gap_eV": 0.0, "states_at_fermi_level_per_eV_per_atom": 0.41, "unenhanced_sommerfeld_coefficient_mJ_per_K2_per_mol_of_atoms": 0.96, "density_g_per_cm3": 10.93, "volume_Å3_per_atom": 23.69, "magnetic_order": "none", "formation_energy_with_spin_orbit_eV_per_atom": -0.637, "band_gap_with_spin_orbit_eV": 0.0, "states_at_fermi_level_with_spin_orbit_per_eV_per_atom": 0.4, "dimensions_of_bonding": 3, "is_polar": false, "nearest_neighbours_Å": {"Au–In": 2.7, "Au–Au": 2.77, "Sr–Au": 3.16}, "neighbours": {"Sr1": "12 Au at 3.16 to 3.78 Å and 4 In at 3.80 Å", "Sr2": "10 Au at 3.24 to 3.53 Å and 5 In (2 at 3.72, 2 at 3.74 and 1 at 3.76 Å)", "Au1": "1 In at 2.76 Å, 4 Au (2 at 2.77 and 2 at 2.95 Å) and 4 Sr (1 at 3.16, 2 at 3.24 and 1 at 3.34 Å)", "Au2": "4 In (3 at 2.79 and 1 at 2.81 Å), 2 Au at 2.90 Å and 3 Sr (2 at 3.41 and 1 at 3.47 Å)", "Au3": "1 In at 2.70 Å, 3 Au (2 at 2.77 and 1 at 2.92 Å) and 5 Sr (2 at 3.29, 2 at 3.34 and 1 at 3.49 Å)", "Au4": "5 Au (2 at 2.90, 1 at 2.92 and 2 at 2.95 Å), 3 In (1 at 2.94 and 2 at 2.97 Å) and 4 Sr (1 at 3.51, 1 at 3.53 and 2 at 3.78 Å)", "In1": "8 Au (2 at 2.76, 2 at 2.81 and 4 at 2.97 Å) and 4 Sr at 3.74 Å", "In2": "5 Au (1 at 2.70, 3 at 2.79 and 1 at 2.94 Å), 2 In at 3.40 Å and 5 Sr (2 at 3.72, 1 at 3.76 and 2 at 3.80 Å)"}, "lowest_mixture_of_other_formulas": [{"formula": "Sr10Au27In17", "space_group": "Pm", "share_of_atoms": 0.614, "formation_energy_eV_per_atom": -0.611, "structure_is_from": "the Materials Project"}, {"formula": "SrAu2", "space_group": "Imma", "share_of_atoms": 0.239, "formation_energy_eV_per_atom": -0.793, "structure_is_from": "the Materials Project"}, {"formula": "SrAu5In", "space_group": "I-4m2", "share_of_atoms": 0.148, "formation_energy_eV_per_atom": -0.485, "structure_is_from": "the Materials Project"}], "energy_above_that_mixture_meV_per_atom": 2}, "notes_on_the_results": {"notes": ["The relaxed crystal is itself among the listed phases, one built by analogy with a form of Ba₃Au₈In₃.", "No lower state came from starting with parallel spins."]}, "run_times": {"relaxation_and_ground_state": ["The learned potential PET-MAD, first guess at the structure, which DFT may not use (14 atoms): 11 s on 4 vCPUs (AMD EPYC).", "r²SCAN single point, 2 runs (14 atoms): 18 s (36 k-points, spin-polarised) and 20 s (108 k-points, light settings) on 4 vCPUs (AMD EPYC).", "r²SCAN single point, 3 runs (14 atoms): from 8 s (108 k-points, spin-polarised, light settings) to 18 s (288 k-points) on 16 vCPUs (AMD EPYC), summing to 38 s.", "r²SCAN relaxation (14 atoms, 120 k-points, 5 steps): 18 s on 16 vCPUs (AMD EPYC).", "r²SCAN single point with band energies (14 atoms, 144 k-points, bands at 218 k-points): 41 s on 16 vCPUs (AMD EPYC).", "r²SCAN single point with density of states (14 atoms, 81 k-points, 648-point k-mesh for the density of states): 19 s on 16 vCPUs (AMD EPYC).", "r²SCAN+SOC single point with density of states (14 atoms, 81 k-points, 648-point k-mesh for the density of states): 86 s on 16 vCPUs (AMD EPYC).", "Together these used 57 vCPU-minutes."]}}